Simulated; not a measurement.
{"formula": "NaCe3S6", "space_group": "Cmc2_1", "property": "orbital make-up of the electronic states", "method": {"name": "r²SCAN, with Löwdin's projections of the states", "program": "our DFT code", "known_error": "In our tests on 61 crystals, our DFT code and VASP agreed within 0.05 eV on a centre and 1 point on a share nine times in ten, but another choice of orbitals often changes a share by 10 to 60% of itself, and typically moves a centre by 0.1 eV, or by 0.3 for an early metal's d and 0.7 for a metal's p."}, "notes": ["Our DFT code projects the states on free atoms' orbitals, made orthogonal by Löwdin's method, and our own script averages over energy, so counts and shares are approximate.", "A shell's centre is the mean energy of the middle 80% of its filled states, over all its element's atoms, and its marks are the means around their 10% and 90% points. Its count includes its share of the bonds, so a formally empty shell has one too.", "Energies are from the valence-band top, and states are counted down to −12 eV, or −17 for Ce 5d and S 3p. A shell may have gaps between its marks, so its centre is a mean and needn't be a level. Weight in a distant band can pull a mark far out, and the centre too.", "The shares of the highest filled and the lowest empty state are means over any states that are degenerate with them. Those within 0.3 eV can differ, since a flatter band nearby can outweigh that state.", "Most metals' empty p shells aren't projected on, so their neighbours' counts and shares take in part of that weight.", "The d shell of Ce is wide enough to take in part of the neighbours' states, so its weight in the filled states can be too high.", "These states are calculated without spin–orbit coupling, which would split Ce 4f.", "The remaining notes are on the crystal's structure and ground state.", "r²SCAN leaves the 4f electron of trivalent Ce at the Fermi level, which can make an insulator a metal. A partly filled 4f shell has several states in r²SCAN, and a calculation can end in one that is up to 0.1 eV per atom above the lowest.", "Beside the open 4f shell of trivalent Ce, Eu or Yb, the gap in r²SCAN usually opens at the 4f levels, and was 4 to 8 times too narrow in our tests on five oxides.", "r²SCAN can choose the wrong magnetic order, or give one to a crystal that really has none."], "caution": "The crystal's structure or ground state is in some doubt; see the notes after the results.", "structure": {"cell": {"a": 10.687, "b": 13.266, "c": 6.928}, "sites": [["Na", "4a", 0, 0.1708, 0], ["Ce", "4a", 0, 0.3948, 0.394], ["Ce", "8b", 0.1831, 0.1065, 0.4916], ["S", "4a", 0, 0.0077, 0.2548], ["S", "4a", 0, 0.2339, 0.6295], ["S", "8b", 0.161, 0.4704, 0.6873], ["S", "8b", 0.1746, 0.2712, 0.229]], "relaxed_in": "r²SCAN", "starting_structure": "a calculated one from the Alexandria database"}, "values": {"filled_shells": {"Ce 5d": {"electrons_per_atom": 2.0, "centre_eV": null, "lower_mark_eV": null, "upper_mark_eV": -1.7}, "Ce 4f": {"electrons_per_atom": 1.0, "centre_eV": -1.12, "lower_mark_eV": -2.5, "upper_mark_eV": 0.0}, "S 3p": {"electrons_per_atom": 4.6, "centre_eV": -2.37, "lower_mark_eV": -3.7, "upper_mark_eV": -1.2}}, "shares_within_0.3_eV_of_the_valence_band_top_percent": {"Ce 4f": 97, "S 3p": 2, "Ce 5d": 1}, "shares_within_0.3_eV_of_the_conduction_band_bottom_percent": {"Ce 4f": 96, "S 3p": 2, "Ce 5d": 1}, "shares_of_the_highest_filled_state_percent": {"Ce 4f": 96, "S 3p": 3, "Ce 5d": 1}, "shares_of_the_lowest_empty_state_percent": {"Ce 4f": 93, "S 3p": 4, "Ce 5d": 2}}, "ground_state": {"method": "r²SCAN", "program": "our DFT code", "energy_above_hull_meV_per_atom": 45, "magnetic_order": "antiferromagnetic", "kind_of_order_is_decided_in_this_method": false}, "notes_on_the_results": {"notes": ["Part of Ce 5d lies far down, among the s bands, which pull its lower mark down to −12.0 eV, and can pull its centre too, which comes out at −3.93 eV, so neither is given as a value.", "The remaining notes are on the crystal's structure and ground state.", "The magnetic order is undecided, since the lowest states are too close to rank with confidence."]}, "run_times": {"this_property": ["Our DFT code, r²SCAN single point with density of states (20 atoms, 80 k-points, 392-point k-mesh for the density of states, spin-polarised): 11 min on 16 vCPUs (Intel Xeon)."]}}